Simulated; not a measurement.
{"step": "cyclo[CH2CH2CH2CH2CH2]* → cyclo[CH2CH2CH2CH2CH]* + H*", "face": "IrSi(011)", "about": "Part of a network of reactions for the thermal atomic layer deposition of IrSi on itself. The slab was cut from the crystal at rev-vdW-DF2's lattice (a = 5.556, b = 3.295, c = 6.265 Å), and is 7.4 Å thick, with its lowest 50% of atoms held and Si outermost. In rev-vdW-DF2 it had the lowest surface energy, by only 1 to 3%, of 38 endings of 9 low-index faces that aren't polar, each in its smallest cell, at chemical potentials midway between those of the film's equilibria with its two neighbouring solids. In rev-vdW-DF2's tests of this slab with Cl, CO and an adatom, a finer k-mesh than the energies' moved an energy of adsorption by up to 0.03 eV (1.6%), and more held layers by 0.07 eV (4.1%), where the percentages are of those energies' mean size.", "method": "Plane-wave PAW DFT in our DFT code. rev-vdW-DF2 made the structures and vibrations, from starts that learned potentials proposed, and r²SCAN+rVV10, optB88-vdW and RPBE are single points on those structures. optB88-vdW is close kin to rev-vdW-DF2, so their agreement shows little, and RPBE has no dispersion, so it binds large fragments too weakly. A star marks what is adsorbed. Each fragment is alone in its cell on a clean face, where a film that grows is crowded and rough. Energies are electronic, with no zero-point energy unless they say so. The slab is Ir48Si48, with its lowest 48 atoms held, in a cell of 1.57 nm² by 25 Å, with a dipole correction. Its k-mesh is 2×2 shifted for structures and 2×2 shifted for energies, which are extrapolated from a Gaussian smearing of 0.2 eV. Each energy had a search for lower electronic states. rev-vdW-DF2's also tested for a magnet, and the other methods have spin only where it found one. Wavenumbers are with the slab held still, so by the reduced mass the stretch of a bond to one of its atoms is too low, by up to about half where that atom is much the lighter. Reactants and products are each at their lowest found, and apart, from runs that aren't among those timed here. Free molecules and solids were relaxed in rev-vdW-DF2 too, in cells and meshes of their own, and each method has one cutoff for them and the slab. Atoms count as bonded within 1.22 times the sum of their covalent radii plus 0.1 Å, and hollows of different stacking aren't told apart.", "search": "The learned potential PET-MAD began 18 scans and 40 guesses with the bonds half made, and refined the lowest, which it also tried at 24 other places. Another learned potential climbed from 32 copies of the lowest tops. DFT tried 4 of the lowest paths, and a lower one may exist. Moves between sites and conformers are taken to be faster than the step. One calculator jumped between all these structures, which is the likely cause of any warning on its trajectory's energy.", "known_errors": ["Against 15 barriers of small molecules on Ru, Rh, Ir and NiAl, derived from measurements (three are those of functionals that match molecular beams, one of them RPBE), the mean absolute error was 0.41 eV (46% of the mean size) in rev-vdW-DF2, 0.50 (55%) in r²SCAN+rVV10, 0.35 (39%) in optB88-vdW and 0.16 (18%) in RPBE. On average rev-vdW-DF2 put the 7 from the gas 0.56 eV (77%) too low, the 5 splittings on the surface 0.29 eV (31%) too low and the 3 recombinations 0.28 eV (22%) too high. In rev-vdW-DF2, 29 differences between them of over 0.2 eV (0.87 on average) were 58% off, and 86% had the right sign. So rev-vdW-DF2 missed our pass mark (0.2 eV and 25%, with differences under 50% off and 85% right in sign). RPBE met it. Trends between faces are barely tested. No measured case had a halogen, a precursor or a large ligand, or was on Mo or a silicide.", "A random 162 steps were searched again on PET-MAD alone, about three times as hard and from another seed. In rev-vdW-DF2 its top was over 0.1 eV lower (about 14% of a typical barrier) in 24, and that much higher in 11. Only 10 of the lower ones were converged saddles that lead to the products, and those were at most 0.5 eV lower.", "As a test of the program alone, VASP made r²SCAN+rVV10 single points on the same structures for 1099 steps of smaller fragments without spin. Its barriers differed from our DFT code's by a mean 0.004 eV (0.6% of their mean size), and by at most 0.03."], "outcome": "The top is a saddle that was converged on DFT's forces, with a negative curvature along its mode. DFT relaxations from its two sides gave the structures before and after it. Those could stop at 0.05 eV/Å, so either may be a shelf and no true minimum.", "top_above_the_reactants_eV": {"rev-vdW-DF2": 0.94, "r²SCAN+rVV10": 0.82, "optB88-vdW": 1.09, "RPBE": 1.11, "range": "0.29 eV, 29% of their mean size (0.27 eV without RPBE)"}, "top_above_the_free_molecule_eV": {"rev-vdW-DF2": 0.44, "r²SCAN+rVV10": 0.25, "optB88-vdW": 0.51, "RPBE": 1.4, "range": "1.15 eV, 177% of their mean size (0.26 eV without RPBE)", "signs": "agree"}, "reaction_energy_eV": {"rev-vdW-DF2": -0.46, "r²SCAN+rVV10": -0.7, "optB88-vdW": -0.34, "RPBE": -0.17, "range": "0.53 eV, 127% of their mean size (0.36 eV without RPBE)", "signs": "agree"}, "rates": {"about": "By transition-state theory, at kT/h over the highest in free energy of the top and the two sides, with no tunnelling, diffusion or count of equivalent paths. Where two fragments meet, a constant is per site, and is to be multiplied by both coverages. The adsorbate's atoms vibrate harmonically on a rigid slab, with imaginary modes and those under 50 cm⁻¹ raised to that, which understates the entropy of what is loosely bound.", "°C": [200, 300, 400], "forward": {"rev-vdW-DF2_zero_point_change_to_the_top_eV": -0.13, "rev-vdW-DF2_prefactor_over_the_top_at_300_°C_per_s": "6.9e+11", "log10_rate_constant_per_s": {"rev-vdW-DF2": [3.2, 4.7, 5.8], "r²SCAN+rVV10": [4.5, 5.8, 6.7], "optB88-vdW": [1.5, 3.4, 4.6], "RPBE": [1.3, 3.2, 4.5], "range": [3.2, 2.6, 2.2], "range_without_RPBE": [3.0, 2.4, 2.1]}}, "backward": {"rev-vdW-DF2_zero_point_change_to_the_top_eV": -0.03, "rev-vdW-DF2_prefactor_over_the_top_at_300_°C_per_s": "9.3e+12", "log10_rate_constant_per_s": {"rev-vdW-DF2": [-1.6, 1.0, 2.8], "r²SCAN+rVV10": [-2.9, -0.1, 1.8], "optB88-vdW": [-1.9, 0.7, 2.5], "RPBE": [-0.4, 2.0, 3.6], "range": [2.5, 2.1, 1.8], "range_without_RPBE": [1.3, 1.1, 1.0]}}, "from_the_gas": {"about": "Of an ideal gas that is trapped at every collision, and then either leaves or takes this step, on 15 sites a nm².", "collisions_per_site_and_s_at_10_Pa": [9600.0, 8800.0, 8100.0], "log10_chance_per_collision": {"rev-vdW-DF2": [-7.9, -7.1, -6.6], "r²SCAN+rVV10": [-5.9, -5.5, -5.2], "optB88-vdW": [-8.6, -7.7, -7.1], "RPBE": [-18.1, -15.6, -13.8], "range": [12.2, 10.1, 8.6], "range_without_RPBE": [2.7, 2.2, 1.9]}}}, "in_rev-vdW-DF2": {"apart": {"cyclo[CH2CH2CH2CH2CH2]*": "no bond to the slab", "cyclo[CH2CH2CH2CH2CH]*": "C to 1 Si", "H*": "H to 1 Ir"}, "along_the_path": {"before": {"eV_against_the_top_on_the_structures_mesh": -0.89, "parting_C10–H11_Å": 1.12, "bonded": "no bond to the slab"}, "top": {"eV_against_the_top_on_the_structures_mesh": 0.0, "parting_C10–H11_Å": 1.44, "bonded": "C to 1 Si; H to 1 Si"}, "after": {"eV_against_the_top_on_the_structures_mesh": -1.42, "parting_C10–H11_Å": 2.81, "bonded": "C to 1 Si; H to 1 Ir"}}, "at_the_top": {"bonds_to_the_slab_Å": {"C10–Si(s)": [2.2], "H11–Si(s)": [1.7]}, "own_bonds_Å": {"C1–C4": 1.53, "C4–C7": 1.54, "C7–C10": 1.54, "C1–C13": 1.53, "C10–C13": 1.54}, "bader_charge_e": -0.26, "bader_charges_e": {"C1": 0.04, "C4": 0.04, "C7": 0.03, "C10": -0.36, "C13": 0.03}, "work_function_eV": {"clean": 4.95, "with_it": 4.5}, "largest_move_of_a_slab_atom_Å": 0.1, "wavenumbers_cm-1": "1192i 47 49 79 98 182 205 277 383 542 628 796 842 848 872 889 894 954 983 999 1021 1054 1119 1148 1158 1204 1227 1266 1285 1295 1299 1414 1421 1436 1449 1541 2836 2884 2918 2922 2939 2960 2987 2993 3002", "structure_Å": "C1 0.00 0.00 3.33; H2 0.64 0.26 2.48; H3 0.29 0.64 4.18; C4 0.12 -1.50 3.63; H5 -0.33 -1.73 4.61; H6 1.16 -1.86 3.64; C7 -0.71 -2.16 2.51; H8 -1.14 -3.13 2.78; H9 -0.05 -2.36 1.63; C10 -1.78 -1.12 2.14; H11 -1.18 -0.62 0.93; H12 -2.80 -1.47 2.35; C13 -1.47 0.17 2.94; H14 -1.67 1.09 2.35; H15 -2.12 0.21 3.83; Si(s) -2.56 -1.12 0.08"}}, "notes": ["In RPBE the reactant lies above the free molecule at this structure, so that method's rates here mean little.", "No barrier was sought between the gas and its adsorbed state."], "run_times": ["a search for a fragment's poses with the learned potential PET-MAD (111 atoms): 597 s on 16 vCPUs (AMD EPYC).", "a search for a step's saddles with the learned potential PET-MAD (111 atoms): 1,497 s on 16 vCPUs (AMD EPYC).", "rev-vdW-DF2 search for a saddle and its ends in our DFT code, with the learned potential PET-MAD choosing the steps, 2 runs (111 atoms): 703 to 1,384 s each on 16 vCPUs (AMD EPYC).", "rev-vdW-DF2 relaxation of a slab in our DFT code (96 atoms): 55 s on 16 vCPUs (AMD EPYC).", "rev-vdW-DF2 single point on a slab in our DFT code, with a search for lower electronic states, 3 runs (96 to 111 atoms): 29 to 426 s each on 16 vCPUs (AMD EPYC, Intel Xeon).", "r²SCAN+rVV10 single point on a slab in our DFT code, with a search for lower electronic states, 2 runs (96 to 111 atoms): 116 to 217 s each on 16 vCPUs (AMD EPYC, Intel Xeon).", "optB88-vdW single point on a slab in our DFT code, with a search for lower electronic states, 2 runs (96 to 111 atoms): 31 to 48 s each on 16 vCPUs (AMD EPYC).", "RPBE single point on a slab in our DFT code, with a search for lower electronic states, 2 runs (96 to 111 atoms): 21 to 31 s each on 16 vCPUs (AMD EPYC).", "searches for saddles and their ends with a learned potential, and not DFT (111 atoms): 25 s on one shared H100.", "rev-vdW-DF2 force constants of an adsorbate by finite differences in our DFT code, 3 runs (111 atoms): 758 to 2,099 s each on 16 vCPUs (AMD EPYC, Intel Xeon)."]}